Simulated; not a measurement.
{"formula": "Ni(O2)F", "space_group": "C222_1", "property": "band gap", "method": {"name": "HSE06, without phonons or spin–orbit coupling", "program": "dft", "known_error": "In our tests HSE06 and r²SCAN disagreed on which magnets are half-metals, as on Co₂MnSi and Co₂FeSi, and we have no test of one spin's gap against measurement."}, "notes": ["HSE06 exaggerates a metal's splitting of the spins, and can make a half-metal of one that really has no such gap, or no moments.", "The calculation keeps the crystal's symmetry, so it could miss a gap that needs orbitals or charges to order, or atoms to pair.", "The remaining notes are on the crystal's structure and ground state.", "The crystal's O₂ or O₃ groups have unpaired electrons, which r²SCAN+U spreads into a band. The superoxides of K, Rb and Cs are really insulators (Kováčik et al., 2012, arXiv:1206.1423), and this crystal may well be one too.", "r²SCAN+U can choose the wrong magnetic order, or give one to a crystal that really has none."], "caution": "The crystal's structure or ground state is in some doubt; see the notes after the results.", "values": {"band_gap_eV": 0.0, "gap_of_one_spin_eV": 4.33, "sizes_of_the_largest_moments_within_atomic_spheres_μB": {"Ni": 1.55, "O": 0.24}}, "structure": {"cell": {"a": 5.266, "b": 6.251, "c": 4.828}, "sites": [["Ni", "4b", 0, 0.1991, 0.25], ["O", "8c", 0.158, 0.3954, 0.9788], ["F", "4a", 0.1514, 0, 0]], "relaxed_in": "r²SCAN+U (U = 2.4 eV on Ni)", "starting_structure": "a calculated one from the Alexandria database"}, "ground_state": {"method": "r²SCAN+U", "program": "dft", "energy_above_hull_meV_per_atom": 190, "band_gap_eV": 0.0, "magnetic_order": "ferromagnetic"}, "notes_on_the_results": {"notes": ["It is a half-metal in HSE06: the minority spin has a gap of 4.33 eV, with the Fermi level about 1.4 eV above the gap's lower edge.", "In r²SCAN+U it is a half-metal too.", "The remaining notes are on the crystal's structure and ground state.", "Another structure of this formula, one from Alexandria in space group Pmn2_1, lies 82 meV per atom below the crystal."]}, "run_times": {"this_property": ["HSE06 single point with band energies, 2 runs (8 atoms, 216 k-points, bands at 5 k-points, spin-polarised): 2.8 min each on 16 vCPUs (AMD EPYC).", "PBEsol+U single point, 2 runs (8 atoms, 32 k-points, spin-polarised): 7 s each on 4 vCPUs (AMD EPYC).", "PBEsol+U search for the lowest filling of the orbitals (8 atoms, 32 k-points, spin-polarised, light settings): 11 s on 4 vCPUs (AMD EPYC).", "Together these used 91 vCPU-minutes."]}}